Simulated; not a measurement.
{"formula": "AgVO2(IO3)2", "space_group": "Pccn", "property": "the band gap in LAK, TASK, mTASK or HLE17, semilocal stand-ins for a hybrid", "method": {"name": "a meta-GGA made for gaps, starting from the crystal as relaxed in r²SCAN", "program": "VASP 6.6.1", "settings": {"functional": "LAK"}, "in_general": "Each meta-GGA is self-consistent on the ground state's structure and magnetic order, without spin–orbit coupling. Against measured gaps, our mean signed errors for s–p semiconductors and for insulators over 4.5 eV were: TASK +0.1 and −0.5 eV, mTASK +0.4 and +0.5, LAK −0.2 and −2.4, HLE17 −0.3 and −1.7, and r²SCAN −0.6 and −2.5. All were low for oxides with empty d shells, and TASK averaged −0.7 in oxides and fluorides. VASP gives the levels, and our own scripts find the band edges. Any check in GPAW calls Libxc through a wrapper of our own for LAK and HLE17, and makes some of its PAW files afresh."}, "values": {"band_gap_in_LAK_in_eV": null, "excess_of_the_least_direct_gap_over_the_band_gap_in_LAK_in_eV": null}, "structure": {"cell": {"a": 10.695, "b": 17.814, "c": 14.133}, "sites": [["Ag", "8e", 0.2381, 0.1403, 0.2413], ["Ag", "8e", 0.248, 0.1347, 0.0129], ["V", "8e", 0.2312, 0.6072, 0.2371], ["V", "8e", 0.2356, 0.612, 0.9928], ["I", "8e", -0.0022, 0.5121, 0.3775], ["I", "8e", 0.0093, 0.2155, 0.6234], ["I", "8e", 0.0185, 0.7064, 0.6239], ["I", "8e", 0.0432, 0.0179, 0.375], ["O", "8e", 0.069, 0.1197, 0.6214], ["O", "8e", 0.0813, 0.1013, 0.1203], ["O", "8e", 0.1004, 0.1347, 0.8806], ["O", "8e", 0.1092, 0.1109, 0.3804], ["O", "8e", 0.1057, 0.2442, 0.7253], ["O", "8e", 0.1088, 0.6635, 0.7229], ["O", "8e", 0.1068, 0.2499, 0.0267], ["O", "8e", 0.1065, 0.5316, 0.276], ["O", "8e", 0.1142, 0.5242, 0.4723], ["O", "8e", 0.1218, 0.6724, 0.528], ["O", "8e", 0.1233, 0.6685, 0.0211], ["O", "8e", 0.1324, 0.5203, 0.9779], ["O", "8e", 0.1384, 0.5135, 0.776], ["O", "8e", 0.1386, 0.6764, 0.2225], ["O", "8e", 0.2431, 0.6266, 0.8747], ["O", "8e", 0.2469, 0.5698, 0.1261]], "relaxed_in": "r²SCAN", "starting_structure": "a measured one from the Crystallography Open Database"}, "notes_on_the_results": {"notes": ["Band gap in LAK, by VASP, on the structure that r²SCAN gave: not settled, since VASP was stopped at our time limit for one cycle."]}, "run_times": {"this_calculation": ["VASP, LAK ground state and band-edge search, unfinished, 2 runs (192 atoms, 4 k-points): 7.4 to 11 h each on 60 vCPUs (AMD EPYC)."]}}